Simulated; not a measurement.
{"material": "Li3Ga2", "space_group": "R-3m (166)", "method": "Plane-wave PAW DFT in our DFT code, on a perfect, fully ordered crystal, which may really be disordered, or stable only at another pressure or temperature. The main method, r²SCAN, relaxed it at 0 K within its space group, and searched its primitive cell for a lower electronic or magnetic state. Its Fermi surface is in r²SCAN, PBEsol, LAK (the meta-GGA of Lebeda, Aschebrock and Kümmel), HSE06 and r²SCAN with spin–orbit coupling, all from that structure and any moments, with no further search. Spin–orbit coupling is left out unless it's named. The interpolated bands were cut into sheets at a row of energies, for a thermal mean at 295 K, and Chambers's formula was summed over the electrons' semiclassical orbits on them, without magnetic breakdown. Except in any section on phonons, the scattering isn't calculated. Every state is assumed to have either the same mean free path λ or the same relaxation time, whose size then cancels from the weak-field Hall coefficient.", "definitions": "The Hall tensor R is that of E = (R B) × J, and is negative for electrons. Its mean is a third of its trace. The Hall density is 1/|eR|, from that mean, and counts the carriers only for a single round pocket. ρλ is the resistivity times an equal path, and its mean is that of the mean conductivity. The Hall mobility is the size of the mean R over the mean resistivity, so in an anisotropic metal it mixes directions. It's left out where the anisotropy is extreme, or puts it above the mobility for every choice of axes. The ballistic conductance is per area of the named plane. x lies along a, y in the plane of a and b, and z at right angles to both.", "tests": "Our tests, as shares of a Hall tensor's largest component (or of 0.5e-10 m³/C, if that is more), for assumed scattering: in the main method, finer meshes and sheets moved about 4,000 metals' tensors at 0 K by a median 0.3%, about one in 100 by over 10%, and the worst by 56%. Our own sum over the triangles stands in for the orbits where the usual sheets failed, where ρλ differs over tenfold between directions, or where the tensors at 0 and 295 K lie very far apart. In PBEsol, VASP with BoltzTraP2 repeated 131 cells of up to 8 atoms within a median 2.5% for equal paths and 5% for equal times, though a tenth were over about 20% off, and the worst 73%. The finer settings moved the mean transverse magnetoresistance at 100 T nm by a median 0.3% of itself and up to 20%, where it's over 0.001%. HSE06's k-mesh is twice as coarse as the others', and neither it nor the phonons' meshes were tested.", "lab_check": "Our Hall coefficients missed their lab check, which was fixed beforehand for equal paths. In 15 nonmagnetic compounds at room temperature, two of them silicides and none an aluminide, the main method's differed from the measured ones by a median 59%, with one sign wrong, and 5 of 14 elements' signs were wrong too. For equal times the compounds' differed by 57%, with no sign wrong. With the phonons' own scattering they differed by 39%, with no sign wrong, in the 14 that gave a value. Most of the measurements are of films or were read off figures, and three doubtful ones were left out. Other studies of three of our worst misses, which we looked for only afterwards, differ from those used by up to tenfold and lie nearer to ours, so these figures may overstate our errors up to twofold.", "series": ["The Ga–Li system: Hall coefficients", "Crystals in R-3m with 1+2 Li and 2 X in the primitive cell: Hall coefficients"], "with_the_phonons'_scattering": "Its phonons weren't calculated, so its stability is unchecked too.", "Hall_coefficient_at_295_K_for_assumed_scattering_1e-10_m3_C": {"r²SCAN": {"equal_mean_free_paths": {"field along a": 1.99, "field along c": 5.56, "mean": 3.18}, "equal_relaxation_times": {"field along a": 1.48, "field along c": 6.08, "mean": 3.02}}, "PBEsol": {"equal_mean_free_paths": {"field along a": 1.98, "field along c": 5.39, "mean": 3.12}, "equal_relaxation_times": {"field along a": 1.46, "field along c": 6.31, "mean": 3.08}}, "LAK": {"equal_mean_free_paths": {"field along a": 2.01, "field along c": 5.52, "mean": 3.18}, "equal_relaxation_times": {"field along a": 1.51, "field along c": 5.75, "mean": 2.92}}, "HSE06": {"equal_mean_free_paths": {"field along a": 2.01, "field along c": 5.61, "mean": 3.21}, "equal_relaxation_times": {"field along a": 1.52, "field along c": 5.62, "mean": 2.89}}, "r²SCAN with spin–orbit coupling": {"equal_mean_free_paths": {"field along a": 2.02, "field along c": 5.54, "mean": 3.19}, "equal_relaxation_times": {"field along a": 1.52, "field along c": 5.59, "mean": 2.87}}}, "its_mean_for_equal_paths": {"sign": "All 5 methods with a value have it positive, though they share that assumption.", "range_across_methods_1e-10_m3_C": 0.09, "as_percent_of_their_mean_size": 2.8}, "from_that_mean": {"r²SCAN": {"sign": "as of holes", "Hall_density_1e22_per_cm3": 1.96, "Hall_density_per_atom": 0.292, "Hall_mobility_for_each_nm_of_path_cm2_V_s": 2.05}, "PBEsol": {"sign": "as of holes", "Hall_density_1e22_per_cm3": 2.0, "Hall_density_per_atom": 0.298, "Hall_mobility_for_each_nm_of_path_cm2_V_s": 2.02}, "LAK": {"sign": "as of holes", "Hall_density_1e22_per_cm3": 1.96, "Hall_density_per_atom": 0.292, "Hall_mobility_for_each_nm_of_path_cm2_V_s": 2.06}, "HSE06": {"sign": "as of holes", "Hall_density_1e22_per_cm3": 1.94, "Hall_density_per_atom": 0.289, "Hall_mobility_for_each_nm_of_path_cm2_V_s": 2.07}, "r²SCAN with spin–orbit coupling": {"sign": "as of holes", "Hall_density_1e22_per_cm3": 1.96, "Hall_density_per_atom": 0.291, "Hall_mobility_for_each_nm_of_path_cm2_V_s": 2.04}}, "by_band_in_r²SCAN_for_equal_paths": {"about": "The bands near the Fermi level, upwards in energy, but for those with next to no part. Two that a screw axis sticks together on a face of the zone count as one.", "bands": [{"percent_of_the_conductivity": 6.2, "part_of_the_mean_Hall_coefficient_1e-10_m3_C": 0.893}, {"percent_of_the_conductivity": 18.2, "part_of_the_mean_Hall_coefficient_1e-10_m3_C": 1.26}, {"percent_of_the_conductivity": 75.7, "part_of_the_mean_Hall_coefficient_1e-10_m3_C": 1.03}]}, "magnetoresistance": {"about": "The rise of the resistivity in a field, in % and to no finer than 0.001, for equal paths. It depends only on the field times the path. A mean is over fields and currents along x, y and z. These values have no lab check.", "transverse_mean": {"r²SCAN": {"100 T nm": 0.86, "1000 T nm": 18.0}, "PBEsol": {"100 T nm": 0.86, "1000 T nm": 19.0}, "LAK": {"100 T nm": 0.95, "1000 T nm": 18.0}, "HSE06": {"100 T nm": 0.93, "1000 T nm": 18.0}, "r²SCAN with spin–orbit coupling": {"100 T nm": 0.73, "1000 T nm": 18.0}}, "longitudinal_mean": {"r²SCAN": {"100 T nm": 0.33, "1000 T nm": 13.0}, "PBEsol": {"100 T nm": 0.34, "1000 T nm": 13.0}, "LAK": {"100 T nm": 0.37, "1000 T nm": 13.0}, "HSE06": {"100 T nm": 0.36, "1000 T nm": 13.0}, "r²SCAN with spin–orbit coupling": {"100 T nm": 0.28, "1000 T nm": 13.0}}, "in_r²SCAN_at_100_T_nm": {"field along x": {"current along x": 0.37, "current along y": 0.61, "current along z": 1.0}, "field along y": {"current along x": 0.62, "current along y": 0.34, "current along z": 0.96}, "field along z": {"current along x": 0.99, "current along y": 0.99, "current along z": 0.29}}}, "Fermi_surface": {"r²SCAN": {"rho_lambda_1e-16_ohm_m2": {"along a": 14.5, "along c": 18.0, "mean": 15.5}, "mean_speed_1e5_m_s": 10.3, "ballistic_conductance_1e15_S_m2": {"(0001)": 0.426, "(10-10)": 0.498, "(11-20)": 0.495, "(10-11)": 0.482}}, "PBEsol": {"rho_lambda_1e-16_ohm_m2": {"along a": 14.4, "along c": 18.0, "mean": 15.4}, "mean_speed_1e5_m_s": 9.87, "ballistic_conductance_1e15_S_m2": {"(0001)": 0.429, "(10-10)": 0.502, "(11-20)": 0.501, "(10-11)": 0.487}}, "LAK": {"rho_lambda_1e-16_ohm_m2": {"along a": 14.4, "along c": 17.9, "mean": 15.4}, "mean_speed_1e5_m_s": 10.7, "ballistic_conductance_1e15_S_m2": {"(0001)": 0.428, "(10-10)": 0.501, "(11-20)": 0.498, "(10-11)": 0.486}}, "HSE06": {"rho_lambda_1e-16_ohm_m2": {"along a": 14.6, "along c": 17.9, "mean": 15.5}, "mean_speed_1e5_m_s": 11.3, "ballistic_conductance_1e15_S_m2": {"(0001)": 0.427, "(10-10)": 0.497, "(11-20)": 0.494, "(10-11)": 0.482}}, "r²SCAN with spin–orbit coupling": {"rho_lambda_1e-16_ohm_m2": {"along a": 14.6, "along c": 18.1, "mean": 15.6}, "mean_speed_1e5_m_s": 10.3, "ballistic_conductance_1e15_S_m2": {"(0001)": 0.425, "(10-10)": 0.496, "(11-20)": 0.493, "(10-11)": 0.48}}}, "at_0_K": {"Hall_coefficient_1e-10_m3_C": {"r²SCAN": {"equal_mean_free_paths": {"field along a": 1.99, "field along c": 5.55, "mean": 3.18}, "equal_relaxation_times": {"field along a": 1.48, "field along c": 6.17, "mean": 3.04}}}, "largest_change_of_a_component_with_finer_meshes_and_sheets_in_r²SCAN": {"equal_mean_free_paths": {"1e-10_m3_C": 0.005, "percent_of_the_largest_component": 0.1}, "equal_relaxation_times": {"1e-10_m3_C": 0.005, "percent_of_the_largest_component": 0.1}}}, "copper_calculated_likewise": {"Hall_coefficient_at_295_K_1e-10_m3_C": {"with_the_phonons'_scattering": {"r²SCAN": -0.399, "PBEsol": -0.389, "RPBE": -0.477}, "equal_mean_free_paths": {"r²SCAN": -0.357, "PBEsol": -0.358, "LAK": -0.35, "HSE06": -0.375}, "equal_relaxation_times": {"r²SCAN": -0.452, "PBEsol": -0.453, "LAK": -0.444, "HSE06": -0.472}}, "transverse_magnetoresistance_at_100_T_nm_percent": {"r²SCAN": 0.027, "PBEsol": 0.027, "LAK": 0.027, "HSE06": 0.028}}, "structure_in_r²SCAN": {"conventional_cell": {"lengths_A": [4.3247, 4.3247, 13.7893], "angles_deg": [90.0, 90.0, 120.0]}, "primitive_vectors_A": [[2.1624, 1.2484, 4.5964], [-2.1624, 1.2484, 4.5964], [0.0, -2.4969, 4.5964]], "fractional_sites": [["Li", 0.0, 0.0, 0.0], ["Li", 0.4039, 0.4039, 0.4039], ["Li", 0.5961, 0.5961, 0.5961], ["Ga", 0.1989, 0.1989, 0.1989], ["Ga", 0.8011, 0.8011, 0.8011]]}, "run_times": ["r²SCAN relaxation of the crystal, with a search for lower electronic states, in our DFT code (5 atoms): 63 s on 32 vCPUs (Intel Xeon).", "r²SCAN Fermi sheets at 295 K, with their orbits in a magnetic field, in our DFT code (5 atoms): 153 s on 16 vCPUs (Intel Xeon).", "r²SCAN Fermi sheets at 0 K, with their orbits in a magnetic field, in our DFT code, 2 runs (5 atoms): 14 to 22 s each on 16 vCPUs (AMD EPYC 9R45, Intel Xeon).", "PBEsol Fermi sheets at 295 K, with their orbits in a magnetic field, in our DFT code (5 atoms): 96 s on 16 vCPUs (Intel Xeon).", "LAK Fermi sheets at 295 K, with their orbits in a magnetic field, in our DFT code (5 atoms): 159 s on 16 vCPUs (Intel Xeon).", "HSE06 Fermi sheets at 295 K, with their orbits in a magnetic field, in our DFT code (5 atoms): 126 s on 16 vCPUs (AMD EPYC).", "r²SCAN with spin–orbit coupling Fermi sheets at 295 K, with their orbits in a magnetic field, in our DFT code (5 atoms): 57 s on 16 vCPUs (AMD EPYC)."]}